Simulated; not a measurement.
{"formula": "Ta3SBr7", "space_group": "Cm", "property": "band gap", "method": {"name": "HSE06, without phonons or spin–orbit coupling, but for the values that name the coupling", "program": "dft", "known_error": "We have no test on such crystals, and in our tests on other compounds of early transition metals HSE06 was usually wider than the measured gap, mostly an edge of absorption, by 0.4 to 1.0 eV."}, "notes": ["HSE06's band edges were sought on its k-mesh, at points where the ground state's bands lie at or near their edges, and where its own levels pointed to a narrower gap. So a place that symmetry doesn't fix is usually taken from those bands, and is only rough.", "The change that spin–orbit coupling makes to the gap is from HSE06 made self-consistent with it.", "Coordinates of k are in the reciprocal axes of the conventional cell."], "values": {"band_gap_eV": 1.58, "gap_type": "indirect, but nearly direct", "valence_top_at": "near k = (0.46, 0.59, −0.35)", "conduction_bottom_at": "zone-boundary point k = (1, 0, −0.5)", "least_direct_gap_eV": 1.6, "least_direct_gap_at": "zone-boundary point k = (1, 0, −0.5)", "band_gap_with_spin_orbit_eV": 1.58, "least_direct_gap_with_spin_orbit_eV": 1.6}, "structure": {"cell": {"a": 12.271, "b": 7.081, "c": 8.775, "beta": 133.88}, "sites": [["Ta", "2a", 0, 0, 0], ["Ta", "4b", 0.2015, 0.2007, 0.0014], ["S", "2a", -0.0016, 0, 0.7253], ["Br", "2a", 0.4367, 0, 0.2709], ["Br", "2a", 0.5209, 0, 0.7766], ["Br", "2a", 0.91, 0, 0.2203], ["Br", "4b", 0.1819, 0.2534, 0.2686], ["Br", "4b", 0.2736, 0.2463, 0.7758]], "relaxed_in": "r²SCAN+rVV10", "starting_structure": "a calculated one from the Materials Project"}, "ground_state": {"method": "r²SCAN+rVV10", "program": "dft", "energy_above_hull_meV_per_atom": 0, "band_gap_eV": 1.0, "band_gap_with_spin_orbit_eV": 1.0, "magnetic_order": "none"}, "run_times": {"this_property": ["HSE06 single point with band energies, 2 runs (11 atoms): 10 s (16 k-points, bands at 2 k-points) and 26 s (4×4×4 k-mesh, bands at 3 k-points) on 16 vCPUs (AMD EPYC).", "HSE06+SOC single point with band energies (11 atoms, 16 k-points, bands at 2 k-points): 2.9 min on 16 vCPUs (AMD EPYC).", "Together these used 55 vCPU-minutes."]}}